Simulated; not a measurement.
{"property": "capture of carriers at a defect's level", "host": "α-quartz SiO₂", "formula": "SiO2", "space_group": "P3_221", "defect": "Ge on a site of Si next to a vacancy of O", "symbol": "Ge_Si–v_O", "level": "(+1/0)", "method": "Every value is calculated by DFT, and not measured, in our plane-wave PAW DFT code. Each is under its method's name: the screened hybrid HSE06; DD-r²SCAN, which is r²SCAN with a share of 1/ε∞ = 0.417 of unscreened exact exchange; the middle-range hybrid HISS; or plain r²SCAN, whose gap is too narrow. The cell has 144 sites, on r²SCAN's lattice, with one mean-value k-point and smooth cutoffs centred on 510 eV (HSE06 and HISS) and 540 eV (DD-r²SCAN and r²SCAN). Each charge's start came from a search of many sites, shapes and spins in r²SCAN and HSE06, on an earlier build. HSE06 relaxed those starts. To find two states that a downhill path joins, one charge's structure is then given the other charge and relaxed. Each method relaxed both states at those spins, and followed each along the line through the minima, with closed shells kept unpolarised. Lower electronic states were searched for at both minima's structures, and not at the other points. The points take a looser SCF tolerance than the default, which moved a test's energy by under 0.2 meV. Where the carrier leaves its orbital on the defect, the difference of the two curves is extended as a straight line. Levels have Kumagai and Oba's correction (Phys. Rev. B 89, 195205), and count from that method's own band edges. The ions beyond the cell are added, as a second vibration that a point charge displaces, to the relaxation energies, Huang–Rhys factors, light, barriers and cross-sections. Cross-sections follow Alkauskas, Yan and Van de Walle (Phys. Rev. B 90, 075202), on each method's anharmonic curves. All take HSE06's electron–phonon coupling with the bands within 26 meV of the edge, uncorrected for the cell's charge, and a point charge's Sommerfeld factor at HSE06's harmonic mean mass. That analysis is by our own code. There is no spin–orbit coupling, dispersion term, vibrational entropy or narrowing of the gap by vibrations.", "lab_check": {"result": "This kind missed most of the marks that were set before it was compared with measurements. Only its levels passed. The figures are HSE06's, mostly for Si, Ge and GaN, and no gate oxide or silicon nitride was checked.", "levels": "Passed in HSE06 and DD-r²SCAN, and missed in the other two. 55 of 57 were found, and missed by 0.13 eV on average (10% of the gap), and by up to 0.67. DD-r²SCAN's missed by 0.13, HISS's by 0.18 and r²SCAN's by 0.28. Differences within a host missed by 0.14 eV, which is 90% of their mean size, though those over 0.2 eV had the right sign in 93% of pairs. The only three in oxides (Ga₂O₃ and ZnO) were all about 0.4 eV too shallow (34 to 71% of their depth). HSE06's gaps of GaN and AlN are 8% too narrow, and the other hybrids' 5 to 16% too wide. Oxides' gaps may be further off.", "relaxation_energies": "Missed. 20 were too large by 0.17 eV on average (53% of the measured mean), as an offset and not a factor, and the other hybrids' were larger still. In GaN about 0.07 eV of that comes from how the measured ones are defined. Changes within a host were good to 28%, and those over 0.1 eV had the right sign in 96% of pairs. Ten phonon energies were 37% too low, largely as they leave out the ions beyond the cell.", "light": "Missed. All 16 energies were too low, by 0.45 eV on average (17%; DD-r²SCAN's missed by 12% and HISS's by 11%) and by up to 1.3 in ZnO, though changes over 0.2 eV within a host all had the right sign. Ten widths in GaN were within 11% on average, but their order was unreliable.", "cross_sections": "Missed badly. 30 of 44 got a value. The 16 that release under three times their relaxation energy were off by a median factor of 10, and by up to 10⁵. The other 14 were off by a median factor of about 6,000, and by up to 10¹⁰ or more, nearly all too low, as were all 7 at attractive centres.", "barriers": "Missed. The cross-sections' own had a value for only 11, which missed by 0.02 eV on average, or as much as their size. Of the 16 classical barriers on the curves, 8 were under 0.1 eV, and the rest were 0.12 to 2.3 eV. So a high barrier or a small cross-section here doesn't show that the real capture is slow."}, "known_error": "A random sample, of 69 levels of 25 defects, was repeated in HSE06 in a cell about twice as large, at one k-point. In gaps over 2 eV the levels moved by 0.3% of the gap on average, the relaxation energies by 1.5% of their mean and the barriers by 5% of theirs. In narrower gaps those were 1.3%, 7% and 27%, the last mostly in a few cases. Cross-sections typically moved under twofold, but at worst by over 10⁵ (in Ge). By the later, fuller set of those repeats, about one in nine distances between the minima, and one in seven Huang–Rhys factors, moved by 10% or more. Searching 26 crossings in all coordinates changed their barriers by about 20% of their mean, and lowered 5 by over 0.1 eV. In a small cell, VASP's HSE06 repeated 172 sums of the two relaxation energies to 0.3% of their mean in the wider gaps, and to 0.5% in the narrower. In one more it ended in another electronic state, and was 55% higher. A barrier that rests on an extended curve is rough. Searching 61 defects again, with three times the random moves, found a lower state at 7 of their 183 stable charges (4%).", "definitions": "Q is the mass-weighted distance along the straight line from the higher charge's minimum (x = 0) to the lower's (x = 1). A charge's relaxation energy is its energy at the other's structure above its own minimum. Its phonon energy is from the cell's curvature along Q about that minimum, and its Huang–Rhys factor counts the phonons in its relaxation. A barrier on the curves is the least classical energy at which the two states meet, with the carrier at its band's edge. Tunnelling or a crossing off the line can make a real activation energy far lower, and a repulsive centre's field adds to it. Marcus's is (released − λ)²/4λ, for the mean relaxation energy λ, where the two are within twofold. A capture is inverted if it releases more than the final charge's relaxation energy. Light's energies are vertical ones, between the level and that band's edge. They're given where they lie in the gap and both charges keep the carrier on the defect, and don't show that it glows. A width is at half height, for a Gaussian. It takes one vibration along the line for all those in the cell, and so is narrower than they would give wherever soft and stiff ones both take part. A cross-section is for direct capture by many phonons alone, into one final structure, and is the coefficient over √(3kT/m), with the density-of-states mass. It leaves out capture through excited or hydrogen-like states, other vibrations, Auger capture and light, so a real one can be far larger. The carrier is taken to be in its band, though many oxides trap holes by themselves. A host's atom between the sites, with an empty site beside it, has sometimes just swung aside by about 1 Å, with its bonds whole. A small v is a vacancy.", "notes_with_values_in_HSE06_unless_they_name_another_method": ["Some of these results are doubtful; see the notes after them."], "band_gap_eV": {"HSE06": 7.82, "DD-r²SCAN": 10.58, "HISS": 8.97, "r²SCAN": 6.61}, "level_above_valence_band_eV": {"HSE06": 1.06, "DD-r²SCAN": 3.48, "HISS": 1.66, "r²SCAN": 0.32}, "distance_between_the_minima_u½Å": {"HSE06": 3.66, "DD-r²SCAN": 13.38, "HISS": 3.99, "r²SCAN": 3.64}, "longest_move_of_an_atom_Å": {"HSE06": 0.41, "DD-r²SCAN": 1.71, "HISS": 0.46, "r²SCAN": 0.41}, "part_of_each_relaxation_energy_from_ions_beyond_the_cell_eV": 0.33, "states": [{"charge": 1, "net_spin_μB": 1, "structure_in_HSE06": "One Ge lies on a 4-fold site of Si, with 3 O at 1.72 Å. A 2-fold site of O is empty, 1.52 Å from the Ge.", "relaxation_is_a_rough_one_from_an_extended_curve_in": "r²SCAN", "relaxation_energy_eV": {"HSE06": 1.34, "DD-r²SCAN": 2.6, "HISS": 1.68, "r²SCAN": 1.33}, "phonon_energy_meV": {"HSE06": 24, "DD-r²SCAN": 52, "HISS": 24, "r²SCAN": 23}, "Huang_Rhys_factor": {"HSE06": 44.0, "DD-r²SCAN": 46.0, "HISS": 60.0, "r²SCAN": 47.0}}, {"charge": 0, "net_spin_μB": 0, "structure_in_HSE06": "One Ge lies 0.35 Å from a 4-fold site of Si, with 3 O at 1.76 Å and 1 Si at 2.46 Å. A 2-fold site of O is empty, 1.27 Å from the Ge.", "relaxation_energy_eV": {"HSE06": 2.3, "DD-r²SCAN": 3.5, "HISS": 2.61, "r²SCAN": 2.14}, "phonon_energy_meV": {"HSE06": 44, "DD-r²SCAN": 38, "HISS": 45, "r²SCAN": 42}, "Huang_Rhys_factor": {"HSE06": 47.0, "DD-r²SCAN": 86.0, "HISS": 53.0, "r²SCAN": 45.0}}], "electron_capture": {"reaction": "Ge_Si–v_O(+1) + e⁻ → Ge_Si–v_O(0)", "centre": "attractive", "energy_released_eV": {"HSE06": 6.76, "DD-r²SCAN": 7.1, "HISS": 7.31, "r²SCAN": 6.29}, "barrier_rests_on_an_extended_curve_in": "HSE06, HISS and r²SCAN", "barrier_on_the_curves_eV": {"HSE06": "1.8 to over 2.5, by where the extension begins", "DD-r²SCAN": "not found, as the level stops moving", "HISS": "1.9 to over 2.5, by where the extension begins"}, "Marcus's_barrier_eV": {"HSE06": "over 2.5", "DD-r²SCAN": 1.34, "HISS": "over 2.5", "r²SCAN": "over 2.5"}, "emitted_light_eV": {"HSE06": 4.46, "DD-r²SCAN": 3.61, "HISS": 4.71, "r²SCAN": 4.15}, "its_width_at_0_K_eV": {"HSE06": 0.76, "HISS": 0.78, "r²SCAN": 0.74}, "absorbed_light_that_frees_the_carrier_eV": {"DD-r²SCAN": 9.71}, "doubts_on_the_cross_section": "An attractive centre often captures much faster through its hydrogen-like states.", "direct_multiphonon_cross_section_at_300_K_cm²": {"r²SCAN": "under 1e-24"}, "in_HSE06": {"coupling_eV_per_u½Å": 0.14, "coupling_taken_at": "Ge_Si–v_O(+1)", "Sommerfeld_factor_at_300_K": 25.0}}, "hole_capture": {"reaction": "Ge_Si–v_O(0) + h⁺ → Ge_Si–v_O(+1)", "centre": "neutral", "energy_released_eV": {"HSE06": 1.06, "DD-r²SCAN": 3.48, "HISS": 1.66, "r²SCAN": 0.32}, "barrier_rests_on_an_extended_curve_in": "HSE06 and r²SCAN", "barrier_on_the_curves_eV": {"HSE06": 0.04, "HISS": 0.0}, "Marcus's_barrier_eV": {"HSE06": 0.08, "DD-r²SCAN": 0.02, "HISS": 0.03, "r²SCAN": 0.29}, "emitted_light_eV": {"DD-r²SCAN": 0.87}, "its_width_at_0_K_eV": {"DD-r²SCAN": 0.56}, "absorbed_light_that_frees_the_carrier_eV": {"HSE06": 3.37, "DD-r²SCAN": 6.98, "HISS": 4.27, "r²SCAN": 2.46}, "direct_multiphonon_cross_section_at_300_K_cm²": {"HSE06": 7.5e-16, "HISS": 2.6e-15, "r²SCAN": 5.1e-19}, "its_range_among_the_hybrids_in_decades": 0.5, "in_HSE06": {"coupling_eV_per_u½Å": 0.0061, "coupling_taken_at": "Ge_Si–v_O(+1)", "Sommerfeld_factor_at_300_K": 1.0, "coefficient_at_300_K_cm³_per_s": 4.3e-09, "cross_section_cm²": {"150 K": 1e-15, "450 K": 6.5e-16}, "its_activation_energy_near_300_K_eV": -0.01}}, "agreement_between_methods": {"the_level_lies": {"in the gap's lower half": "HSE06, DD-r²SCAN, HISS and r²SCAN"}, "the_electron's_capture_is": {"inverted": "HSE06, DD-r²SCAN, HISS and r²SCAN"}, "the_hole's_capture_is": {"not inverted": "HSE06, HISS and r²SCAN", "inverted": "DD-r²SCAN"}, "range_of_λ_among_the_hybrids_as_percent_of_its_mean": 52}, "atoms_in_HSE06": {"orbital_that_takes_the_carrier": "By Löwdin's projections at x = 0.5 and one k-point, which can make like atoms differ, it has 33% on Ge1 (mostly p), 17% on Si1 (mostly p), 12% on O1 (mostly p), 9% on O3 (mostly p), 6% on O6 (mostly p) and 5% on O4 (mostly p), and 1% on the half of the atoms that is furthest from the defect.", "bonds_and_near_distances_that_change_most_Å_from_+1_to_0": ["Si1–Ge1 3.102 → 2.458", "O6–Si1 1.564 → 1.609", "Si1–O5 1.569 → 1.613", "O1–Ge1 1.721 → 1.765", "Si1–O4 1.557 → 1.600", "O2–Ge1 1.722 → 1.760"], "shortest_distances_between_a_vacancy's_neighbours_Å": ["Si–Ge 3.10 → 2.46 (3.06 in the perfect crystal)"], "columns": "atom | place at x = 0, in Å from the defect's middle | move to x = 1, in Å | moments at x = 0 and 1, in μB | Bader charges likewise", "nearest_atoms": ["Ge1 | 0.26 -0.66 0.28 | -0.09 0.20 -0.13 | 0.41 0.00 | 2.04 1.71", "O1 | -0.78 -1.17 1.56 | 0.01 0.05 -0.06 | 0.10 0.00 | -1.44 -1.51", "O2 | 1.82 -0.38 0.93 | -0.08 0.08 -0.02 | 0.05 0.00 | -1.46 -1.51", "O3 | 0.28 -1.86 -0.96 | 0.03 0.01 0.03 | 0.08 0.00 | -1.45 -1.52", "Si1 | -1.28 1.30 -1.58 | 0.26 -0.19 0.25 | 0.18 0.00 | 3.12 2.85", "O4 | -1.98 2.23 -0.55 | 0.10 -0.04 0.03 | 0.04 0.00 | -1.67 -1.68", "O5 | -0.21 1.89 -2.56 | 0.11 -0.06 0.12 | 0.03 0.00 | -1.66 -1.68", "O6 | -2.07 0.03 -2.05 | 0.05 0.04 0.01 | 0.04 0.00 | -1.66 -1.67"]}, "curves_in_HSE06": {"columns": "x | Q in u½Å | the cell's energy in eV above its own minimum, of Ge_Si–v_O(+1) | of Ge_Si–v_O(0). Brackets mark a point that the curve leaves out, as one charge's electrons are changing their state there or before it, and a dash one that wasn't obtained.", "points": ["-1.71 | -6.26 | 2.610 | (7.967)", "-1.27 | -4.64 | 1.413 | (6.486)", "-0.82 | -3.00 | 0.592 | 4.865", "-0.37 | -1.37 | 0.127 | 3.225", "0.00 | 0.00 | 0.000 | 1.971", "0.25 | 0.92 | 0.061 | 1.229", "0.50 | 1.83 | 0.253 | 0.610", "0.75 | 2.75 | 0.582 | 0.171", "1.00 | 3.66 | (1.012) | 0.000", "1.23 | 4.52 | (1.463) | 0.190", "1.41 | 5.15 | – | 0.633", "1.58 | 5.79 | – | 1.439", "1.75 | 6.41 | – | 2.648"]}, "host_crystal": {"primitive_cell_Å": ["4.9192 0.0000 0.0000", "-2.4596 4.2602 0.0000", "0.0000 0.0000 5.4160"], "supercell_matrix": [[-2, 1, 0], [-2, -3, 0], [2, 1, 2]], "nearest_image_Å": 13, "means_over_directions_in_r²SCAN": {"optical_permittivity": 2.4, "static_permittivity": 4.5, "mean_longitudinal_optical_phonon_meV": 124}, "masses_of_one_band_and_valley_in_HSE06": {"electron": {"density_of_states": 0.49, "harmonic_mean": 0.49}, "hole": {"density_of_states": 4.2, "harmonic_mean": 3.0}}}, "notes_on_the_results": {"notes_with_values_in_HSE06_unless_they_name_another_method": ["This Ge_Si–v_O(+1) lies 0.65 eV above the lowest that was found at that charge, and so is metastable. The level between the two charges' lowest states is at 1.71 eV from the valence band's edge.", "Ge_Si–v_O(+1) is never the lowest charge (a negative U), by at least 0.28 eV: +2 and 0 are equal at 2.00 eV from the valence band's edge.", "In HSE06 and HISS the range of the electron's barrier includes an extension from a point at which two orbitals seem to mix, which tends to be too high.", "In HSE06 the carrier changes its orbital on the defect between the minima. The curves keep to one orbital, so barriers beyond that change are less sure.", "In DD-r²SCAN an atom ended over 0.25 Å from its start, so the values are for another structure than HSE06's.", "In DD-r²SCAN the level stops moving along the line before it reaches the conduction band. An excited state, which an extended curve may follow, or other motions could still take it there, so this doesn't show that electrons are captured slowly.", "In DD-r²SCAN a curve has a hump between the minima, so the straight line is a poor path, and its barriers, phonon energies and cross-sections may be far off.", "A level that involves a strongly relaxed state can depend on the cell. "]}, "run_times": ["HSE06 relaxation and search for lower electronic states in our DFT code, 4 runs (143 atoms): 16 to 23 s each on one H100.", "HSE06 in our DFT code: both charges' relaxations, the points of both curves, and the searches for lower electronic states (143 atoms): 133 s on one H100.", "HSE06 relaxation of the perfect supercell, and band edges in the primitive cell, in our DFT code (144 atoms): 15 s on one H200.", "HSE06 electron–phonon couplings with the band edges in our DFT code (143 atoms): 108 s on one H100.", "DD-r²SCAN in our DFT code: both charges' relaxations, the points of both curves, and the searches for lower electronic states (143 atoms): 221 s on one H100.", "DD-r²SCAN relaxation of the perfect supercell, and band edges in the primitive cell, in our DFT code (144 atoms): 14 s on one H200.", "HISS in our DFT code: both charges' relaxations, the points of both curves, and the searches for lower electronic states (143 atoms): 159 s on one H100.", "HISS relaxation of the perfect supercell, and band edges in the primitive cell, in our DFT code (144 atoms): 24 s on one H200.", "r²SCAN in our DFT code: both charges' relaxations, the points of both curves, and the searches for lower electronic states (143 atoms): 589 s on 32 vCPUs (AMD EPYC 9755).", "r²SCAN relaxation of the perfect supercell, and band edges in the primitive cell, in our DFT code (144 atoms): 10 s on 32 vCPUs (AMD EPYC)."]}